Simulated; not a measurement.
{"formula": "NaSr3Mg8", "space_group": "R3m", "property": "electric field gradients and quadrupole couplings", "method": {"name": "r²SCAN", "program": "dft", "known_error": "In our tests on 74 crystals, 83 quadrupole couplings of various elements lay typically 10% from the measured ones, and within 25% four times in five, though small ones can be far off."}, "notes": ["The gradients are for atoms at rest. Vzz is the tensor's principal value of largest size. A coupling is the size of eQVzz/h, for the isotope's tabulated quadrupole moment Q (Stone, IAEA, INDC(NDS)-0833, 2021). A site's number counts its element's sites in the structure's order."], "caution": "Some of these results are doubtful; see the notes after them.", "values": {"sites": {"Na": {"Vzz_1e21_V_per_m2": 0.07, "asymmetry": 0.0, "Vzz_axis": "along c (towards a neighbouring Sr)", "isotope": "23Na", "quadrupole_coupling_size_MHz": 0.17, "highest_NQR_line_MHz": 0.085}, "Sr1": {"Vzz_1e21_V_per_m2": 0.66, "asymmetry": 0.0, "isotope": "87Sr", "quadrupole_coupling_size_MHz": 4.84, "highest_NQR_line_MHz": 0.806}, "Sr2": {"Vzz_1e21_V_per_m2": -0.5, "asymmetry": 0.0, "isotope": "87Sr", "quadrupole_coupling_size_MHz": 3.71, "highest_NQR_line_MHz": 0.618}, "Sr3": {"Vzz_1e21_V_per_m2": -0.62, "asymmetry": 0.0, "isotope": "87Sr", "quadrupole_coupling_size_MHz": 4.6, "highest_NQR_line_MHz": 0.766}, "Mg1": {"Vzz_1e21_V_per_m2": -0.58, "asymmetry": 0.0, "isotope": "25Mg", "quadrupole_coupling_size_MHz": 2.77, "highest_NQR_line_MHz": 0.832}, "Mg2": {"Vzz_1e21_V_per_m2": 0.04, "asymmetry": 0.0, "isotope": "25Mg", "quadrupole_coupling_size_MHz": 0.212, "highest_NQR_line_MHz": 0.064}, "Mg3": {"Vzz_1e21_V_per_m2": 0.45, "asymmetry": 0.86, "isotope": "25Mg", "quadrupole_coupling_size_MHz": 2.18, "highest_NQR_line_MHz": 0.59}, "Mg4": {"Vzz_1e21_V_per_m2": 0.39, "asymmetry": 0.08, "isotope": "25Mg", "quadrupole_coupling_size_MHz": 1.86, "highest_NQR_line_MHz": 0.556}}}, "structure": {"cell": {"a": 6.381, "c": 31.245}, "sites": [["Na", "3a", 0, 0, 0], ["Sr", "3a", 0, 0, 0.1235], ["Sr", "3a", 0, 0, 0.502], ["Sr", "3a", 0, 0, 0.628], ["Mg", "3a", 0, 0, 0.314], ["Mg", "3a", 0, 0, 0.8134], ["Mg", "9b", 0.1663, 0.8337, 0.3966], ["Mg", "9b", 0.1666, 0.8334, 0.8973]], "relaxed_in": "r²SCAN", "starting_structure": "a calculated one from the Alexandria database"}, "ground_state": {"method": "r²SCAN", "program": "dft", "energy_above_hull_meV_per_atom": 27, "magnetic_order": "none"}, "notes_on_the_results": {"notes": ["At Na, a coarser mesh of k-points changes the gradient by 8%.", "At Sr1, Sr2, Sr3, Mg1, Mg2, Mg3 and Mg4, a coarser mesh of k-points may change the gradient by up to a quarter, or by 0.04 × 10²¹ V/m² where it is small.", "Where the asymmetry is near 1, Vzz's sign and axis say little."]}, "run_times": {"this_property": ["r²SCAN single point with electric field gradients (12 atoms, 500 k-points): 30 s on 16 vCPUs (Intel Xeon).", "r²SCAN single point with electric field gradients (12 atoms, 256 k-points): 44 s on 4 vCPUs (Intel Xeon).", "Together these used 11 vCPU-minutes."]}}